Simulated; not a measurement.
{"material": "amorphous SiO₂/largely crystalline HfO₂ with an oxide layer of 50% Ba and 50% W", "family": "dipole layers between amorphous silica and largely crystalline hafnia", "design": {"dopant": "Ba", "codopant": "W", "share": 50}, "added_cations_1e14_per_cm2": {"Ba": 3.63, "W": 3.63}, "method": "Learned potentials made this structure. NEP89 quenched the two films, and PET-MAD relaxed them, and then, with every mass set to 25 u, melted the middle of the stack at 5000 K, held it at 3200 K for 4.5 ps, cooled it to 1400 K in 9 ps and then to 100 K, and relaxed it. r²SCAN at 500 eV (PAW, Γ point, dipole correction) then relaxed it for up to 12 steps, towards 0.12 eV/Å. Atoms tagged 0 stayed where the potentials put them, and those tagged 2 moved as one body. The undoped stacks' and crystalline oxides' values were calculated beforehand in the DFT code, with the same PAW files. A threshold shift is the vacuum step of a blank, which is the same stack with a layer of HfO₂, less this stack's.", "check_against_measurements": "This method missed its check: for six elements, differences between mean shifts were 0.32 V off, where 0.25 was allowed and predicting no change gives 0.44. That supports a large change's direction, and not its size. The other quantities are unchecked. No measured shift was compared for Ba. No measured shift was compared for W.", "limits": "There is no silicon channel, gate metal or fixed charge, and the layer was put at the interface by hand. The potentials have no explicit long-range electrostatics. PET-MAD's energies favour large dipoles more than r²SCAN's do, so it probably exaggerates differences between layers. The slab's free faces can set its gap. The melt's height is fixed by an assumed volume for each oxide, which the added thickness mostly repeats.", "note": "This is one small glass. Its step scatters from glass to glass by 0.6 to 1.2 V, depending on the layer, so only the mean of many is a prediction. A state's shares are as the DFT code divides it among the atoms, and another division would give other shares.", "zero_of_the_shifts": "The blank only adds HfO₂ to HfO₂, which should shift nothing, yet its vacuum step lies 0.26 ± 0.05 V from that of the stack with no layer, for an unknown cause. So the zero of these shifts is unsure by about that much, and those from the blank were mostly more negative than the measured ones.", "threshold_shift_of_all_cells_V": {"mean": -0.804, "standard_error": 0.086, "cells": 128, "mean_from_the_stack_with_no_layer": -0.54}, "r2SCAN": {"vacuum_step_hafnia_less_silica_eV": -1.024, "slab_gap_eV": 3.39, "highest_filled_state_shares": {"Si": 0.0, "O": 0.95, "Hf": 0.04, "W": 0.01, "Ba": 0.0}, "lowest_empty_state_shares": {"Si": 0.0, "O": 0.4, "Hf": 0.08, "W": 0.52, "Ba": 0.01}, "threshold_shift_V": -0.394, "largest_force_left_eV_per_angstrom": 0.089, "dopants": {"Ba": {"effective_coordination_number": 6.9, "oxygen_bond_angstrom": 2.775, "share_of_its_oxygens_on_Si": 0.41, "share_of_its_oxygens_on_Hf": 0.27}, "W": {"effective_coordination_number": 4.53, "oxygen_bond_angstrom": 1.843, "share_of_its_oxygens_on_Si": 0.05, "share_of_its_oxygens_on_Hf": 0.58}}, "Si_O_Si_bridges": 45, "oxygens_on_one_Si": 6, "O_O_bonds": 0}, "structure_from_the_learned_potentials": {"cell_angstrom": [10.5, 10.5, 30.0], "elements": "Si O O Si Si Si Si O O Si Si O Si O O O O O O Si O O Si O O O O Si O Si O Si O O O O O O Si O O O Si O Si O Si Si O Si O Si Si O O Si O O O O O O O Si O Si O O O O O O O O O Hf Hf Hf O O O Hf O Hf O Hf O Hf Hf Hf O O O Hf O O Hf Hf O O Hf Hf O O O Hf O O Hf O O Hf O O O O O Hf Hf O O Hf O O Hf O O Hf Hf O O O O O O O O O O O Hf O O O O W O O O O O O W O Ba O O O O Ba O O Ba O W O W Ba", "tags": "000110000011010101110110011001011111011101001111100011011110010010101010121212222212222122112112112121211122111211212122112212222111211211211122111111111111111111111111", "positions_angstrom": [[0.76, 0.581, 5.858], [4.452, 4.374, 8.024], [8.65, 3.185, 6.747], [3.766, 3.279, 12.063], [10.112, 5.076, 10.294], [4.683, 7.5, 6.558], [5.706, 1.906, 5.951], [0.191, 9.733, 6.565], [2.17, 0.05, 5.206], [8.631, 1.666, 6.158], [6.288, 7.212, 10.622], [4.722, 7.167, 10.298], [9.533, 9.768, 7.707], [0.556, 4.891, 13.82], [4.379, 6.017, 5.945], [0.802, 4.322, 11.133], [1.183, 1.844, 6.783], [1.534, 0.253, 10.647], [8.975, 5.3, 11.418], [6.595, 2.212, 12.622], [5.341, 3.475, 5.686], [5.701, 10.184, 9.336], [7.642, 4.959, 12.23], [3.704, 10.429, 7.461], [3.813, 7.754, 7.913], [4.088, 10.079, 11.455], [0.117, 6.571, 9.912], [9.352, 4.511, 7.351], [2.787, 3.875, 6.047], [7.496, 5.691, 15.296], [4.206, 8.718, 5.567], [1.411, 5.038, 12.502], [10.114, 9.942, 9.19], [7.865, 4.952, 13.857], [7.453, 1.77, 13.869], [6.367, 0.857, 11.675], [7.197, 1.58, 5.408], [6.501, 8.722, 11.301], [3.302, 4.237, 9.164], [6.6, 6.128, 11.781], [8.646, 0.603, 7.4], [4.022, 3.749, 10.528], [1.56, 3.396, 6.995], [2.054, 3.38, 8.54], [3.408, 7.211, 9.372], [2.922, 4.45, 12.754], [1.014, 7.515, 10.892], [3.01, 0.717, 10.913], [2.259, 8.127, 10.032], [7.62, 7.162, 7.706], [9.89, 1.242, 5.165], [4.726, 0.668, 8.491], [5.658, 10.094, 10.962], [2.929, 1.875, 12.052], [8.622, 8.436, 7.703], [10.488, 10.229, 10.753], [7.157, 6.941, 9.274], [3.748, 1.33, 9.596], [5.074, 2.831, 12.934], [9.582, 4.357, 8.947], [0.354, 4.46, 6.716], [0.114, 8.723, 11.454], [4.675, 0.869, 5.231], [4.265, 4.461, 6.4], [9.502, 0.548, 11.65], [3.661, 10.243, 5.836], [2.751, 5.74, 9.355], [8.454, 5.859, 7.122], [1.58, 6.636, 12.137], [5.608, 1.663, 7.568], [7.23, 3.462, 11.78], [6.298, 7.531, 6.819], [6.972, 10.27, 19.055], [6.521, 1.574, 24.833], [4.664, 6.7, 19.07], [5.083, 1.572, 23.307], [5.784, 1.555, 19.289], [10.338, 5.068, 23.303], [6.195, 10.321, 23.02], [8.966, 5.066, 24.771], [3.669, 6.828, 22.828], [10.333, 1.572, 23.304], [10.295, 8.601, 14.895], [5.08, 8.574, 23.313], [3.667, 10.326, 22.825], [7.668, 10.321, 24.405], [8.927, 3.312, 22.82], [3.449, 6.742, 20.714], [7.671, 6.82, 24.405], [7.672, 3.317, 24.403], [7.765, 9.246, 16.841], [0.943, 0.582, 14.565], [3.71, 8.578, 24.785], [0.864, 4.98, 19.354], [9.831, 6.528, 18.989], [8.921, 6.822, 22.82], [3.162, 10.376, 20.77], [8.72, 6.749, 20.743], [1.269, 8.573, 24.832], [10.094, 3.198, 19.586], [2.418, 6.822, 24.41], [8.499, 3.554, 20.757], [6.204, 3.32, 23.012], [10.264, 8.736, 17.635], [6.442, 7.067, 17.367], [3.608, 3.46, 20.722], [0.954, 3.32, 23.012], [6.527, 5.068, 24.833], [0.9, 1.63, 19.207], [4.147, 7.256, 15.368], [4.721, 5.088, 21.268], [2.42, 3.32, 24.406], [5.12, 3.537, 19.119], [1.614, 10.229, 19.285], [0.947, 6.822, 23.019], [4.948, 8.423, 21.058], [0.945, 10.323, 23.019], [0.79, 8.399, 19.477], [2.416, 10.323, 24.409], [8.962, 8.572, 24.775], [7.206, 1.775, 17.524], [5.69, 8.555, 19.118], [3.711, 1.573, 24.781], [3.676, 3.319, 22.824], [5.38, 5.165, 17.863], [6.196, 6.823, 23.021], [1.274, 5.07, 24.832], [10.332, 8.573, 23.305], [5.087, 5.07, 23.308], [1.915, 6.78, 19.1], [10.042, 5.162, 21.188], [10.09, 8.323, 21.064], [8.918, 10.323, 22.818], [2.347, 8.503, 20.94], [4.718, 1.678, 21.105], [6.522, 8.571, 24.835], [2.24, 5.031, 20.882], [7.54, 5.146, 20.26], [1.269, 1.576, 24.834], [7.326, 2.08, 20.381], [8.579, 7.481, 17.582], [2.083, 1.622, 20.93], [3.715, 5.071, 24.777], [8.961, 1.567, 24.778], [4.973, 9.108, 17.23], [2.54, 3.227, 16.956], [6.52, 4.766, 16.208], [4.512, 10.391, 19.332], [9.444, 0.575, 16.29], [7.624, 7.843, 19.452], [1.043, 4.556, 17.34], [3.652, 4.824, 17.043], [5.564, 8.169, 15.787], [2.096, 9.369, 16.304], [1.596, 6.501, 15.678], [2.277, 3.3, 19.087], [9.533, 0.64, 18.962], [1.226, 1.786, 17.261], [6.92, 7.151, 14.819], [8.238, 9.72, 13.377], [5.677, 9.51, 14.614], [2.32, 3.096, 15.222], [3.697, 0.753, 14.883], [3.926, 2.095, 17.201], [8.233, 0.344, 17.757], [8.837, 6.044, 16.178], [0.487, 9.922, 15.83], [9.84, 2.844, 14.73]]}, "structure_after_r2SCAN": {"cell_angstrom": [10.5, 10.5, 30.0], "elements": "Si O O Si Si Si Si O O Si Si O Si O O O O O O Si O O Si O O O O Si O Si O Si O O O O O O Si O O O Si O Si O Si Si O Si O Si Si O O Si O O O O O O O Si O Si O O O O O O O O O Hf Hf Hf O O O Hf O Hf O Hf O Hf Hf Hf O O O Hf O O Hf Hf O O Hf Hf O O O Hf O O Hf O O Hf O O O O O Hf Hf O O Hf O O Hf O O Hf Hf O O O O O O O O O O O Hf O O O O W O O O O O O W O Ba O O O O Ba O O Ba O W O W Ba", "tags": "000110000011010101110110011001011111011101001111100011011110010010101010121212222212222122112112112121211122111211212122112212222111211211211122111111111111111111111111", "positions_angstrom": [[0.76, 0.581, 5.858], [4.452, 4.374, 8.024], [8.65, 3.185, 6.747], [3.775, 3.309, 12.025], [10.121, 5.105, 10.266], [4.683, 7.5, 6.558], [5.706, 1.906, 5.951], [0.191, 9.733, 6.565], [2.17, 0.05, 5.206], [8.631, 1.666, 6.158], [6.236, 7.15, 10.584], [4.667, 7.121, 10.286], [9.533, 9.768, 7.707], [0.573, 4.885, 13.711], [4.379, 6.017, 5.945], [0.841, 4.363, 11.073], [1.183, 1.844, 6.783], [1.556, 0.287, 10.571], [8.979, 5.264, 11.384], [6.581, 2.148, 12.485], [5.341, 3.475, 5.686], [5.644, 10.102, 9.292], [7.612, 4.857, 12.102], [3.704, 10.429, 7.461], [3.813, 7.754, 7.913], [4.054, 10.086, 11.437], [0.072, 6.622, 9.906], [9.352, 4.511, 7.351], [2.787, 3.875, 6.047], [7.45, 5.597, 15.083], [4.206, 8.718, 5.567], [1.462, 5.097, 12.436], [10.077, 9.981, 9.2], [7.835, 4.778, 13.711], [7.428, 1.662, 13.714], [6.36, 0.813, 11.529], [7.197, 1.58, 5.408], [6.456, 8.655, 11.257], [3.292, 4.253, 9.148], [6.544, 6.001, 11.673], [8.646, 0.603, 7.4], [4.033, 3.778, 10.494], [1.56, 3.396, 6.995], [2.054, 3.38, 8.54], [3.366, 7.209, 9.35], [2.976, 4.529, 12.686], [0.989, 7.574, 10.86], [3.018, 0.755, 10.895], [2.227, 8.157, 9.978], [7.62, 7.162, 7.706], [9.89, 1.242, 5.165], [4.726, 0.668, 8.491], [5.614, 10.028, 10.919], [2.885, 1.936, 12.006], [8.622, 8.436, 7.703], [10.514, 10.299, 10.738], [7.134, 6.916, 9.252], [3.786, 1.366, 9.594], [5.101, 2.822, 12.828], [9.582, 4.357, 8.947], [0.354, 4.46, 6.716], [0.108, 8.793, 11.436], [4.675, 0.869, 5.231], [4.265, 4.461, 6.4], [9.612, 0.683, 11.676], [3.661, 10.243, 5.836], [2.696, 5.746, 9.307], [8.454, 5.859, 7.122], [1.585, 6.698, 12.09], [5.608, 1.663, 7.568], [7.268, 3.353, 11.609], [6.298, 7.531, 6.819], [6.706, 10.324, 18.428], [6.21, 1.586, 24.379], [4.446, 6.758, 18.633], [4.772, 1.585, 22.853], [5.432, 1.55, 18.71], [10.028, 5.08, 22.849], [5.885, 10.334, 22.566], [8.655, 5.079, 24.317], [3.359, 6.84, 22.374], [10.022, 1.584, 22.85], [10.303, 8.604, 14.661], [4.77, 8.586, 22.859], [3.357, 10.338, 22.371], [7.358, 10.333, 23.951], [8.617, 3.325, 22.366], [3.203, 6.774, 20.261], [7.36, 6.833, 23.952], [7.361, 3.33, 23.949], [7.585, 9.282, 16.228], [1.11, 0.453, 14.293], [3.399, 8.59, 24.331], [0.626, 4.991, 18.959], [9.632, 6.615, 18.587], [8.611, 6.835, 22.367], [2.881, 10.397, 20.329], [8.445, 6.787, 20.293], [0.958, 8.585, 24.378], [9.839, 3.254, 19.138], [2.108, 6.835, 23.956], [8.188, 3.58, 20.228], [5.894, 3.333, 22.558], [9.985, 8.896, 17.325], [6.277, 7.148, 16.989], [3.357, 3.458, 20.302], [0.644, 3.332, 22.558], [6.216, 5.081, 24.379], [0.632, 1.655, 18.776], [4.007, 7.195, 14.892], [4.453, 5.127, 20.822], [2.11, 3.332, 23.952], [4.907, 3.572, 18.818], [1.294, 10.254, 18.933], [0.637, 6.834, 22.565], [4.675, 8.45, 20.616], [0.635, 10.336, 22.565], [0.545, 8.397, 19.088], [2.106, 10.336, 23.955], [8.651, 8.585, 24.322], [6.909, 1.798, 16.884], [5.439, 8.612, 18.658], [3.401, 1.585, 24.328], [3.366, 3.331, 22.37], [5.358, 5.181, 17.679], [5.886, 6.836, 22.568], [0.964, 5.082, 24.378], [10.022, 8.585, 22.851], [4.777, 5.082, 22.855], [1.694, 6.786, 18.636], [9.715, 5.184, 20.739], [9.802, 8.332, 20.642], [8.607, 10.335, 22.364], [2.076, 8.504, 20.521], [4.428, 1.641, 20.615], [6.211, 8.584, 24.382], [1.964, 5.061, 20.465], [7.278, 5.175, 19.528], [0.958, 1.588, 24.38], [7.028, 2.15, 19.778], [8.369, 7.599, 17.2], [1.792, 1.637, 20.527], [3.404, 5.084, 24.324], [8.651, 1.58, 24.324], [4.791, 9.12, 16.692], [2.47, 3.244, 16.647], [6.492, 4.733, 16.061], [4.218, 10.348, 18.853], [9.321, 0.602, 15.756], [7.384, 7.949, 19.064], [0.979, 4.491, 16.938], [3.637, 4.743, 16.748], [5.436, 8.079, 15.323], [1.952, 9.296, 16.26], [1.504, 6.567, 15.508], [2.029, 3.298, 18.723], [9.216, 0.819, 18.404], [1.156, 1.7, 16.879], [6.792, 6.987, 14.481], [8.173, 9.618, 13.312], [5.584, 9.38, 14.106], [2.42, 2.965, 14.923], [3.738, 0.61, 14.884], [3.84, 2.046, 17.1], [7.994, 0.43, 17.152], [8.754, 6.124, 15.908], [0.446, 9.952, 15.602], [10.001, 2.52, 13.726]]}, "run_times": ["melt and quench of 2 cells with the learned potential PET-MAD, 64 runs (168 atoms): 2,217 to 6,016 s each on 4 vCPUs (AMD EPYC, Intel Xeon).", "r²SCAN relaxation, 128 runs (168 atoms): 144 to 1,282 s each on 16 vCPUs (AMD EPYC, Intel Xeon).", "HSE06 single point, 4 runs (168 atoms): 447 to 1,241 s each on 16 vCPUs (AMD EPYC, Intel Xeon)."]}